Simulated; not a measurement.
{"formula": "Ba2(H2PO3)2(C2O4)", "space_group": "C2/c", "property": "spin–orbit splittings at the band edges", "method": {"name": "r²SCAN with spin–orbit coupling", "program": "dft", "known_error": "In our tests on 11 semiconductors with no atom heavier than tellurium, r²SCAN's split-off energies were typically 5% under the measured ones (in Carrier and Wei, arXiv:cond-mat/0403409), while its gaps are usually too narrow, and its spin splittings have had only one test against measurement (Sakano et al., arXiv:1205.3005)."}, "notes": ["The bands, and so the gap, were made self-consistent with spin–orbit coupling, with no atom moved.", "The crystal has an inversion, which with time reversal keeps every level twofold, so no band's spins are split.", "Coordinates of k are in the reciprocal axes of the conventional cell.", "The remaining notes are on the crystal's structure and ground state.", "The gap in r²SCAN+rVV10 is typically 20 to 30% too narrow, by our tests."], "structure": {"cell": {"a": 12.338, "b": 7.861, "c": 11.084, "beta": 114.8}, "sites": [["Ba", "8f", 0.21, 0.2086, 0.1832], ["H", "8f", 0.0103, 0.4808, 0.8785], ["H", "8f", 0.0658, 0.1764, 0.5099], ["C", "8f", 0.0109, 0.1406, 0.8241], ["P", "8f", 0.111, 0.4158, 0.4387], ["O", "8f", 0.0509, 0.2319, 0.4224], ["O", "8f", 0.0787, 0.107, 0.6519], ["O", "8f", 0.1123, 0.1818, 0.9072], ["O", "8f", 0.1747, 0.4619, 0.5835], ["O", "8f", 0.1811, 0.4237, 0.3556]], "relaxed_in": "r²SCAN+rVV10", "starting_structure": "a measured one from the Crystallography Open Database"}, "values": {"r²SCAN_gap_without_the_coupling_eV": 4.11, "r²SCAN_gap_with_the_coupling_eV": 4.11, "valence_top_at": "Γ", "conduction_bottom_at": "zone-boundary point k = (1, 0, 0)", "valence_spin_splitting_meV": 0, "valence_spin_splitting_coefficient_α_eV_Å": 0, "conduction_spin_splitting_meV": 0, "conduction_spin_splitting_coefficient_α_eV_Å": 0}, "ground_state": {"method": "r²SCAN+rVV10", "program": "dft", "energy_above_hull_meV_per_atom": 148, "magnetic_order": "none"}, "notes_on_the_results": {"notes": ["Without the coupling, neither edge is a threefold level that lies clear of the other bands, so no split-off energy is given."]}, "run_times": {"this_property": ["r²SCAN single point (40 atoms, 24 k-points): 22 s on 4 vCPUs (AMD EPYC).", "r²SCAN single point (40 atoms, 75 k-points): 16 s on 16 vCPUs (AMD EPYC).", "r²SCAN single point with band energies, 2 runs (40 atoms, 24 k-points): 16 s (bands at 40 k-points) and 19 s (bands at 52 k-points) on 16 vCPUs (AMD EPYC).", "r²SCAN+SOC single point with band energies (40 atoms, 24 k-points, with a search for the band edges over many further k-points): 45 s on 16 vCPUs (AMD EPYC).", "Together these used 27 vCPU-minutes."]}}